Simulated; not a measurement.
{"formula": "Sc2ZrGa", "space_group": "P4/mmm", "property": "electric field gradients and quadrupole couplings", "method": {"name": "r²SCAN", "program": "dft", "known_error": "In our tests on 74 crystals, 83 quadrupole couplings of various elements lay typically 10% from the measured ones, and within 25% four times in five, though small ones can be far off."}, "notes": ["The gradients are for atoms at rest. Vzz is the tensor's principal value of largest size. A coupling is the size of eQVzz/h, for the isotope's tabulated quadrupole moment Q (Stone, IAEA, INDC(NDS)-0833, 2021)."], "caution": "Some of these results are doubtful; see the notes after them.", "structure": {"cell": {"a": 3.268, "c": 7.993}, "sites": [["Sc", "2g", 0, 0, 0.2783], ["Zr", "1c", 0.5, 0.5, 0], ["Ga", "1d", 0.5, 0.5, 0.5]], "relaxed_in": "r²SCAN", "starting_structure": "a calculated one from the Alexandria database"}, "values": {"sites": {"Sc": {"Vzz_1e21_V_per_m2": -0.92, "asymmetry": 0.0, "isotope": "45Sc", "quadrupole_coupling_size_MHz": 4.9, "highest_NQR_line_MHz": 1.05}, "Zr": {"Vzz_1e21_V_per_m2": 4.19, "asymmetry": 0.0, "isotope": "91Zr", "quadrupole_coupling_size_MHz": 17.8, "highest_NQR_line_MHz": 5.34}, "Ga": {"Vzz_1e21_V_per_m2": -3.7, "asymmetry": 0.0, "Vzz_axis": "along c", "isotope": "69Ga", "quadrupole_coupling_size_MHz": 15.3, "highest_NQR_line_MHz": 7.65}}}, "ground_state": {"method": "r²SCAN", "program": "dft", "energy_above_hull_meV_per_atom": 75, "magnetic_order": "none"}, "notes_on_the_results": {"notes": ["By Löwdin's projections, Ga's p orbital along the axis of Vzz holds 1.02 electrons, and the two across it 0.81 each on average. These counts move charge from anions to cations, so they compare only between sites with like neighbours, and to about 0.03 electron. In our tests such counts followed large changes of a gradient, but not always those of about 10%.", "At Sc and Zr, a coarser mesh of k-points may change the gradient by up to a quarter, or by 0.04 × 10²¹ V/m² where it is small."]}, "run_times": {"this_property": ["r²SCAN single point with electric field gradients (4 atoms, 11,520 k-points): 15 s on 16 vCPUs (AMD EPYC).", "r²SCAN single point with electric field gradients (4 atoms, 4,536 k-points): 21 s on 4 vCPUs (AMD EPYC).", "r²SCAN single point (4 atoms, 2,400 k-points): 16 s on 4 vCPUs (AMD EPYC).", "Together these used 6.5 vCPU-minutes."]}}